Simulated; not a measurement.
{"formula": "Ca2Fe3Sb(PO4)6", "space_group": "R3", "property": "band gap", "method": {"name": "HSE06, without phonons or spin–orbit coupling, but for the values that name the coupling", "program": "dft", "known_error": "In our tests on 44 magnetic insulators of 3d metals, HSE06 missed the measured gap, mostly an edge of absorption, by 0.7 eV on average, and was usually too wide."}, "notes": ["The least direct gap is taken within one spin.", "Excitations within a partly filled d shell can absorb light far below this gap.", "That is with the moments along c, and is only an estimate, since a magnet's band edges may be other states in the two methods.", "Coordinates of k are in the reciprocal axes of the conventional cell.", "The remaining notes are on the crystal's structure and ground state.", "r²SCAN+U can choose the wrong magnetic order, or give one to a crystal that really has none."], "values": {"band_gap_eV": 3.93, "gap_type": "indirect, but nearly direct", "valence_top_at": "Γ", "conduction_bottom_at": "zone-boundary point k = (0, 0, 1.5)", "least_direct_gap_eV": 3.94, "least_direct_gap_at": "Γ", "band_gap_with_spin_orbit_eV": 3.91, "sizes_of_the_largest_moments_within_atomic_spheres_μB": {"Fe": 4.1}}, "structure": {"cell": {"a": 8.589, "c": 21.857}, "sites": [["Ca", "3a", 0, 0, -0.0007], ["Ca", "3a", 0, 0, 0.4941], ["Fe", "3a", 0, 0, 0.1422], ["Fe", "3a", 0, 0, 0.3468], ["Fe", "3a", 0, 0, 0.6404], ["Sb", "3a", 0, 0, 0.8478], ["P", "9b", 0.001, 0.2908, 0.2436], ["P", "9b", 0.0418, 0.6689, 0.4096], ["O", "9b", 0.0105, 0.2014, 0.1853], ["O", "9b", 0.0066, 0.8117, 0.6867], ["O", "9b", 0.0269, 0.1838, 0.9093], ["O", "9b", 0.0199, 0.8345, 0.4112], ["O", "9b", 0.15, 0.6889, 0.4701], ["O", "9b", 0.1466, 0.4598, 0.9686], ["O", "9b", 0.1603, 0.4825, 0.2442], ["O", "9b", 0.1701, 0.6957, 0.7455]], "relaxed_in": "r²SCAN+U (U = 2.5 eV on Fe)", "starting_structure": "a calculated one from the Materials Project"}, "ground_state": {"method": "r²SCAN+U", "program": "dft", "energy_above_hull_meV_per_atom": 9, "band_gap_eV": 2.74, "band_gap_with_spin_orbit_eV": 2.72, "magnetic_order": "ferrimagnetic"}, "notes_on_the_results": {"notes": ["Both edges belong to the minority spin.", "The gap with spin–orbit coupling is HSE06's, less the 0.02 eV that the coupling takes from the gap in r²SCAN+U on this structure."]}, "run_times": {"this_property": ["HSE06 single point with band energies (36 atoms, 16 k-points, bands at 3 k-points, spin-polarised): 2.8 min on 16 vCPUs (AMD EPYC)."]}}